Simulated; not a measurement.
{"formula": "Sr2Pd3InGa4", "space_group": "P-4m2", "property": "plasma frequency and Fermi velocity", "method": {"name": "r²SCAN", "program": "The DFT code and BoltzTraP2 26.3.1", "known_error": "In our tests on 28 metals, its plasma frequencies missed the measured ones by 13% in the median and were mostly too high, most of all in the magnets Fe and FeSn, at 1.7 and 2.6 times the measured."}, "notes": ["BoltzTraP2 interpolated the bands from 1560 irreducible k-points. The sums over the Fermi surface are at 300 K, without spin–orbit coupling. The plasma frequency is Drude's, unscreened. All electrons are taken to have one mean free path λ, which isn't calculated. Correlations that make electrons heavier are left out."], "values": {"plasma_frequency_eV": 4.71, "rms_fermi_velocity_1e5_m_per_s": 5.67, "resistivity_times_mean_free_path_1e-16_ohm_m2": 13.1, "lowest_plasma_frequency_eV": 3.04, "highest_plasma_frequency_eV": 5.35, "resistivity_times_mean_free_path_along_best_axis_1e-16_ohm_m2": 10.2, "resistivity_times_mean_free_path_along_worst_axis_1e-16_ohm_m2": 30.4}, "structure": {"cell": {"a": 4.389, "c": 10.825}, "sites": [["Sr", "2g", 0, 0.5, 0.2562], ["Pd", "1a", 0, 0, 0], ["Pd", "2g", 0, 0.5, 0.6205], ["In", "1b", 0.5, 0.5, 0], ["Ga", "1c", 0.5, 0.5, 0.5], ["Ga", "1d", 0, 0, 0.5], ["Ga", "2g", 0, 0.5, 0.8551]], "relaxed_in": "r²SCAN", "starting_structure": "a calculated one from the Alexandria database"}, "ground_state": {"method": "r²SCAN", "program": "dft", "energy_above_hull_meV_per_atom": 49, "magnetic_order": "none"}, "notes_on_the_results": {"notes": ["The plasma frequency is 5.35 eV in the ab plane and 3.04 along c, with a root mean square of 4.71. On their own k-mesh, these sums have 0.55 states per eV and atom at the Fermi level.", "The resistivity times λ is 10.2 × 10⁻¹⁶ Ω m² in the ab plane and 30.4 along c, with a harmonic mean of 13.1."]}, "run_times": {"this_property": ["r²SCAN single point with band energies (10 atoms, 256 k-points, bands at 50 k-points): 33 s on 4 vCPUs (AMD EPYC).", "r²SCAN single point with band energies, 9 runs (10 atoms, 256 k-points): from 15 s (bands at 252 k-points) to 39 s (bands at 320 k-points) on 16 vCPUs, summing to 4.5 min.", "BoltzTraP2, band interpolation and Boltzmann transport, 5 runs (10 atoms, 8 bands): from 6 s (50 irreducible k-points) to 24 s (1,560 irreducible k-points) on 4 vCPUs (AMD EPYC), summing to 53 s.", "Together these used 78 vCPU-minutes."]}}